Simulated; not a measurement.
{"formula": "NaMg(SO4)F·2H2O", "space_group": "P2_1/m", "property": "phonon spectrum", "method": {"name": "harmonic phonons by finite displacements in r²SCAN", "program": "The DFT code for the forces and phonopy 4.13 for the interpolation, with our own scripts for the force constants and sums", "known_error": "In our tests of r²SCAN on insulators without moments, the highest optical frequency at Γ, without any longitudinal shift, was typically 1.3% from the measured one (91 crystals) and the entropy at 298 K 1.2% (62), with nine in ten within about 6 and 4%, but one soft polar mode was 30% too low."}, "notes": ["The force constants are from frozen waves at 8 distinct wavevectors, on a superlattice that is at least 11 Å across.", "The LO–TO splitting is from Born charges and ε∞ found by perturbation theory with r²SCAN.", "The optical frequencies at Γ are without the shift of the longitudinal modes.", "The sums over the modes are given whether or not the crystal survives to each temperature, and leave out anharmonicity and thermal expansion.", "An instability between the calculated wavevectors could be missed, as could a weak one to a uniform strain.", "The Debye temperature is that of a Debye spectrum with the same mean frequency, and can lie far from the usual one, which rests on the sound waves.", "The dispersion's lines are in the reciprocal axes of the conventional cell, and run from Γ up to the wave that doubles the primitive cell. A point with * is interpolated, which is least sure for the lowest branches, and can make a real mode imaginary. At ζ = 0 the longitudinal modes have their shift for that direction.", "Wavevectors q are in the reciprocal axes of the conventional cell.", "The remaining notes are on the crystal's structure and ground state.", "The gap in r²SCAN is typically 20 to 30% too narrow, by our tests."], "values": {"has_imaginary_modes": false, "highest_frequency_cm-1": 3639, "optical_frequencies_at_gamma_cm-1": [67, 89, 96, 105, 120, 125, 130, 136, 146, 149, 152, 166, 168, 184, 187, 192, 204, 206, 208, 220, 230, 233, 236, 250, 253, 253, 280, 288, 295, 303, 307, 334, 336, 355, 427, 432, 441, 456, 456, 461, 463, 479, 516, 518, 533, 594, 600, 610, 610, 624, 643, 683, 685, 689, 710, 734, 742, 791, 793, 800, 869, 970, 973, 1042, 1059, 1095, 1128, 1209, 1218, 1614, 1659, 1696, 1733, 3424, 3429, 3459, 3461, 3528, 3528, 3558, 3603], "highest_longitudinal_frequency_at_gamma_cm-1": 3639, "frequencies_at_zone_boundary_cm-1": {"q = (0, 1/2, 0)": [58, 58, 82, 82, 92, 92, 114, 114, 122, 122, 144, 144, 147, 147, 164, 164, 188, 188, 204, 204, 210, 210, 232, 232, 242, 242, 250, 250, 264, 264, 295, 295, 310, 310, 342, 342, 360, 360, 433, 433, 453, 453, 463, 463, 522, 522, 560, 560, 606, 606, 609, 609, 625, 625, 671, 671, 718, 718, 747, 747, 781, 781, 840, 840, 970, 970, 1049, 1049, 1141, 1141, 1213, 1213, 1637, 1637, 1716, 1716, 3441, 3441, 3456, 3456, 3533, 3533, 3587, 3587], "q = (1/2, 0, 0)": [60, 67, 69, 93, 101, 109, 111, 112, 116, 122, 126, 138, 148, 153, 171, 176, 182, 189, 194, 201, 208, 208, 220, 234, 241, 251, 252, 256, 257, 273, 292, 295, 305, 306, 319, 343, 348, 428, 438, 448, 450, 456, 459, 462, 462, 530, 532, 543, 597, 600, 603, 624, 624, 628, 686, 691, 697, 721, 736, 772, 794, 797, 811, 863, 978, 979, 1058, 1069, 1106, 1111, 1215, 1250, 1614, 1659, 1696, 1733, 3425, 3428, 3460, 3475, 3526, 3529, 3561, 3607], "q = (0, 0, 1/2)": [61, 63, 64, 69, 86, 103, 105, 109, 110, 122, 135, 140, 157, 161, 177, 183, 190, 191, 195, 202, 210, 214, 229, 229, 242, 242, 248, 257, 269, 277, 287, 301, 301, 306, 316, 329, 363, 430, 442, 443, 458, 458, 459, 464, 490, 517, 518, 533, 597, 599, 609, 613, 615, 648, 688, 690, 694, 708, 737, 744, 798, 804, 819, 843, 968, 975, 1065, 1068, 1101, 1119, 1212, 1237, 1614, 1669, 1697, 1733, 3426, 3428, 3460, 3469, 3526, 3529, 3560, 3618], "q = (1/2, 0, 1/2)": [62, 78, 81, 82, 92, 103, 103, 116, 117, 126, 133, 138, 142, 157, 158, 160, 180, 191, 198, 200, 206, 219, 220, 221, 230, 233, 235, 244, 261, 278, 284, 306, 306, 308, 343, 349, 359, 426, 435, 439, 455, 456, 456, 460, 471, 532, 535, 536, 598, 602, 605, 620, 621, 630, 685, 686, 698, 727, 732, 757, 798, 799, 800, 870, 977, 980, 1055, 1100, 1106, 1115, 1217, 1226, 1614, 1657, 1697, 1735, 3424, 3428, 3461, 3464, 3527, 3529, 3569, 3613], "q = (0, 1/2, 1/2)": [74, 74, 81, 81, 86, 86, 103, 103, 124, 124, 137, 137, 153, 153, 182, 182, 194, 194, 208, 208, 220, 220, 229, 229, 246, 246, 256, 256, 261, 261, 299, 299, 315, 315, 319, 319, 354, 354, 439, 439, 453, 453, 459, 459, 518, 518, 555, 555, 600, 600, 609, 609, 628, 628, 674, 674, 721, 721, 746, 746, 792, 792, 826, 826, 971, 971, 1056, 1056, 1119, 1119, 1223, 1223, 1640, 1640, 1716, 1716, 3436, 3436, 3457, 3457, 3529, 3529, 3590, 3590], "q = (1/2, 1/2, 1/2)": [78, 78, 95, 95, 105, 105, 112, 112, 113, 113, 141, 141, 145, 145, 163, 163, 187, 187, 197, 197, 210, 210, 221, 221, 237, 237, 248, 248, 266, 266, 293, 293, 324, 324, 335, 335, 364, 364, 431, 431, 455, 455, 472, 472, 520, 520, 521, 521, 598, 598, 608, 608, 647, 647, 668, 668, 726, 726, 740, 740, 782, 782, 846, 846, 976, 976, 1068, 1068, 1118, 1118, 1220, 1220, 1635, 1635, 1718, 1718, 3436, 3436, 3456, 3456, 3529, 3529, 3587, 3587], "q = (1/2, 1/2, 0)": [80, 80, 86, 86, 100, 100, 110, 110, 119, 119, 142, 142, 148, 148, 160, 160, 182, 182, 213, 213, 224, 224, 230, 230, 241, 241, 256, 256, 269, 269, 283, 283, 317, 317, 329, 329, 354, 354, 433, 433, 455, 455, 475, 475, 520, 520, 524, 524, 597, 597, 609, 609, 644, 644, 675, 675, 730, 730, 740, 740, 790, 790, 836, 836, 976, 976, 1057, 1057, 1115, 1115, 1230, 1230, 1636, 1636, 1716, 1716, 3435, 3435, 3460, 3460, 3529, 3529, 3583, 3583]}, "dispersion_cm-1": {"(ζ, 0, 0)": {"ζ = 0": [0, 0, 0, 67, 89, 96, 105, 120, 125, 135, 136, 149, 152, 153, 168, 171, 184, 187, 192, 206, 208, 210, 220, 233, 233, 248, 250, 253, 253, 280, 295, 295, 307, 310, 334, 340, 355, 427, 439, 441, 456, 456, 463, 467, 488, 516, 518, 533, 594, 606, 610, 624, 631, 643, 683, 685, 690, 710, 734, 742, 793, 800, 845, 886, 973, 978, 1058, 1059, 1095, 1128, 1209, 1252, 1614, 1659, 1696, 1733, 3424, 3429, 3459, 3477, 3528, 3528, 3558, 3613], "ζ = 1/4*": [45, 46, 70, 77, 94, 96, 105, 116, 118, 128, 129, 141, 151, 164, 167, 176, 181, 182, 194, 204, 206, 213, 217, 236, 237, 241, 253, 261, 261, 269, 290, 299, 301, 309, 330, 344, 350, 426, 441, 443, 451, 455, 463, 464, 476, 521, 531, 533, 599, 604, 610, 615, 629, 636, 687, 687, 691, 716, 735, 751, 799, 800, 825, 876, 975, 979, 1057, 1065, 1098, 1122, 1212, 1251, 1614, 1659, 1696, 1733, 3424, 3429, 3460, 3476, 3527, 3529, 3559, 3610], "ζ = 1/2": [60, 67, 69, 93, 101, 109, 111, 112, 116, 122, 126, 138, 148, 153, 171, 176, 182, 189, 194, 201, 208, 208, 220, 234, 241, 251, 252, 256, 257, 273, 292, 295, 305, 306, 319, 343, 348, 428, 438, 448, 450, 456, 459, 462, 462, 530, 532, 543, 597, 600, 603, 624, 624, 628, 686, 691, 697, 721, 736, 772, 794, 797, 811, 863, 978, 979, 1058, 1069, 1106, 1111, 1215, 1250, 1614, 1659, 1696, 1733, 3425, 3428, 3460, 3475, 3526, 3529, 3561, 3607]}, "(0, ζ, 0)": {"ζ = 0": [0, 0, 0, 67, 90, 96, 120, 125, 125, 130, 136, 146, 149, 152, 166, 169, 184, 192, 198, 204, 206, 208, 220, 230, 233, 236, 250, 253, 260, 280, 288, 295, 303, 324, 334, 336, 355, 430, 432, 441, 456, 456, 461, 463, 479, 516, 525, 593, 594, 600, 610, 610, 624, 643, 683, 685, 689, 732, 734, 742, 791, 793, 803, 869, 970, 973, 1042, 1059, 1128, 1150, 1209, 1218, 1617, 1659, 1696, 1733, 3429, 3445, 3459, 3461, 3528, 3550, 3558, 3603], "ζ = 1/4*": [30, 45, 67, 73, 87, 96, 119, 121, 122, 125, 142, 144, 145, 151, 166, 169, 178, 189, 198, 200, 216, 217, 225, 230, 237, 242, 247, 247, 266, 280, 282, 298, 299, 327, 327, 341, 355, 402, 432, 433, 453, 454, 458, 471, 500, 526, 532, 580, 600, 605, 609, 611, 618, 640, 670, 680, 705, 728, 738, 746, 784, 788, 817, 861, 970, 972, 1044, 1055, 1132, 1148, 1210, 1216, 1622, 1652, 1703, 1728, 3433, 3446, 3457, 3460, 3529, 3541, 3571, 3599], "ζ = 1/2": [58, 58, 82, 82, 92, 92, 114, 114, 122, 122, 144, 144, 147, 147, 164, 164, 188, 188, 204, 204, 210, 210, 232, 232, 242, 242, 250, 250, 264, 264, 295, 295, 310, 310, 342, 342, 360, 360, 433, 433, 453, 453, 463, 463, 522, 522, 560, 560, 606, 606, 609, 609, 625, 625, 671, 671, 718, 718, 747, 747, 781, 781, 840, 840, 970, 970, 1049, 1049, 1141, 1141, 1213, 1213, 1637, 1637, 1716, 1716, 3441, 3441, 3456, 3456, 3533, 3533, 3587, 3587]}, "(0, 0, ζ)": {"ζ = 0": [0, 0, 0, 67, 89, 96, 105, 120, 125, 131, 136, 147, 149, 152, 168, 173, 184, 187, 192, 206, 206, 208, 220, 233, 234, 250, 253, 253, 257, 280, 288, 295, 303, 307, 334, 355, 379, 427, 441, 441, 456, 456, 462, 463, 494, 516, 518, 533, 594, 600, 610, 613, 624, 643, 683, 685, 694, 710, 734, 742, 793, 800, 806, 870, 971, 973, 1059, 1068, 1095, 1128, 1209, 1242, 1614, 1668, 1696, 1733, 3424, 3429, 3459, 3473, 3528, 3528, 3558, 3619], "ζ = 1/4*": [35, 39, 65, 65, 92, 92, 106, 115, 118, 123, 135, 137, 155, 166, 168, 184, 185, 191, 191, 202, 205, 211, 226, 231, 236, 249, 251, 256, 262, 276, 287, 298, 302, 305, 327, 343, 371, 428, 442, 442, 456, 460, 461, 462, 492, 517, 518, 533, 595, 600, 610, 613, 619, 646, 686, 688, 693, 709, 735, 743, 799, 802, 805, 860, 969, 974, 1062, 1068, 1098, 1124, 1211, 1240, 1614, 1668, 1697, 1733, 3425, 3429, 3460, 3471, 3527, 3529, 3559, 3618], "ζ = 1/2": [61, 63, 64, 69, 86, 103, 105, 109, 110, 122, 135, 140, 157, 161, 177, 183, 190, 191, 195, 202, 210, 214, 229, 229, 242, 242, 248, 257, 269, 277, 287, 301, 301, 306, 316, 329, 363, 430, 442, 443, 458, 458, 459, 464, 490, 517, 518, 533, 597, 599, 609, 613, 615, 648, 688, 690, 694, 708, 737, 744, 798, 804, 819, 843, 968, 975, 1065, 1068, 1101, 1119, 1212, 1237, 1614, 1669, 1697, 1733, 3426, 3428, 3460, 3469, 3526, 3529, 3560, 3618]}}, "density_of_states": {"bin_width_cm-1": 200, "percent_of_modes": [22, 22, 14, 15, 5, 5, 2, 0, 5, 0, 0, 0, 0, 0, 0, 0, 0, 9, 1]}, "mean_frequency_cm-1": 800, "mean_frequency_by_element_cm-1": {"Na": 166, "Mg": 337, "H": 1712, "S": 682, "O": 478, "F": 294}, "debye_temperature_of_the_mean_frequency_K": 1534, "widest_gap_cm-1": 1689, "branch_groups": [{"branches": 54, "range_cm-1": [0, 648], "kinetic_energy_percent": {"O": 54, "F": 11, "Na": 11, "Mg": 11}}, {"branches": 6, "range_cm-1": [668, 772], "kinetic_energy_percent": {"H": 81, "O": 16}}, {"branches": 4, "range_cm-1": [781, 887], "kinetic_energy_percent": {"H": 92}}, {"branches": 2, "range_cm-1": [968, 980], "kinetic_energy_percent": {"O": 92}}, {"branches": 4, "range_cm-1": [1042, 1150], "kinetic_energy_percent": {"O": 56, "S": 41}}, {"branches": 2, "range_cm-1": [1209, 1256], "kinetic_energy_percent": {"O": 55, "S": 43}}, {"branches": 2, "range_cm-1": [1614, 1669], "kinetic_energy_percent": {"H": 94}}, {"branches": 2, "range_cm-1": [1696, 1735], "kinetic_energy_percent": {"H": 94}}, {"branches": 2, "range_cm-1": [3424, 3446], "kinetic_energy_percent": {"H": 94}}, {"branches": 2, "range_cm-1": [3455, 3482], "kinetic_energy_percent": {"H": 95}}, {"branches": 2, "range_cm-1": [3526, 3550], "kinetic_energy_percent": {"H": 94}}, {"branches": 2, "range_cm-1": [3558, 3639], "kinetic_energy_percent": {"H": 94}}], "zero_point_energy_meV_per_atom": 148.7, "vibrational_free_energy_meV_per_atom": {"50 K": 149, "100 K": 147, "200 K": 140, "298 K": 127, "600 K": 59, "1000 K": -77}, "vibrational_entropy_J_per_K_mol_atoms": {"50 K": 1.1, "100 K": 4.0, "200 K": 10.1, "298 K": 15.3, "600 K": 27.2, "1000 K": 37.6}, "isochoric_heat_capacity_J_per_K_mol_atoms": {"50 K": 2.4, "100 K": 6.3, "200 K": 11.4, "298 K": 14.6, "600 K": 19.2, "1000 K": 21.5}, "isochoric_specific_heat_at_298_K_J_per_g_K": 1.03, "mean_on_site_force_constant_N_per_m": {"Na": 45, "Mg": 195, "H": 270, "S": 1247, "O": 435, "F": 119}, "rms_displacement_along_one_axis_at_298_K_Å": {"Na": 0.145, "Mg": 0.093, "H": 0.171, "S": 0.092, "O": 0.123, "F": 0.109}, "rms_displacement_along_one_axis_at_0_K_Å": {"Na": 0.073, "Mg": 0.053, "H": 0.138, "S": 0.045, "O": 0.067, "F": 0.063}, "rms_displacement_by_axis_at_298_K_Å": {"Na": {"a": 0.12, "b": 0.167, "c": 0.126}, "Mg": {"a": 0.096, "b": 0.081, "c": 0.096}, "H": {"a": 0.184, "b": 0.17, "c": 0.16}, "S": {"a": 0.092, "b": 0.092, "c": 0.083}, "O": {"a": 0.118, "b": 0.126, "c": 0.116}, "F": {"a": 0.11, "b": 0.081, "c": 0.119}}}, "structure": {"cell": {"a": 5.687, "b": 7.201, "c": 7.171, "beta": 113.2}, "sites": [["Na", "2e", 0.37, 0.25, 0.8051], ["Mg", "2a", 0, 0, 0], ["H", "4f", 0.3006, 0.5942, 0.3748], ["H", "4f", 0.4277, 0.0708, 0.3071], ["S", "2e", 0.8518, 0.25, 0.3072], ["O", "2e", 0.1123, 0.25, 0.4599], ["O", "2e", 0.6636, 0.25, 0.4077], ["O", "4f", 0.2019, 0.5825, 0.8245], ["O", "4f", 0.33, 0.5441, 0.2595], ["F", "2e", 0.118, 0.25, 0.9823]], "relaxed_in": "r²SCAN", "starting_structure": "a measured one from the Crystallography Open Database"}, "ground_state": {"method": "r²SCAN", "program": "dft", "energy_above_hull_meV_per_atom": 0, "magnetic_order": "none"}, "notes_on_the_results": {"notes": ["The zone's boundary is listed only where a wave doubles the cell. The softest mode there has 59% of its kinetic energy on O, 12% on Na, 12% on S and 11% on Mg. O moves furthest."]}, "run_times": {"this_property": ["r²SCAN single point (28 atoms, 48 k-points): 22 s on 4 vCPUs (AMD EPYC).", "r²SCAN single point, 211 runs: from 7 s (28 atoms, 48 k-points) to 26 s (56 atoms, 24 k-points) on 16 vCPUs (AMD EPYC), summing to 49 min.", "r²SCAN DFPT permittivity and Born charges with their ground state (28 atoms, 40 k-points, further k-points of its own for the field's response): 13 s on 16 vCPUs (AMD EPYC).", "phonopy, phonon spectrum and thermal properties from given force constants (28 atoms): 10 s on 4 vCPUs (AMD EPYC).", "phonopy, phonon density of states from given force constants (28 atoms): 5 s on 4 vCPUs (AMD EPYC).", "phonopy, phonon dispersion from given force constants (28 atoms): 2 s on 4 vCPUs (AMD EPYC).", "Together these used 13 vCPU-hours."]}}